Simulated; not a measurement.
{"formula": "TlBa2Cu2AmO7", "space_group": "Pmm2", "property": "relaxed structure and formation energy", "method": {"name": "r²SCAN+U (U = 3 eV on Cu)", "program": "dft", "known_error": "On oxides, oxysalts and halides of mono- and divalent Cu in our tests, each left out of the fit of its elements' energies, it missed measured formation enthalpies by 0.02 eV per atom on average."}, "notes": ["DFT took every step of the relaxation. No distortion of lower symmetry was looked for, except any that an order of spins or orbitals brings, so the crystal may be unstable against one.", "The values with spin–orbit coupling rest on a further run, with no atom moved and the spins started along c. All the others leave it out. With Pa to Cm we haven't tested the coupling's effect on the formation energy against measurement, and it can differ much between functionals and between programs.", "The hull is built from a list of measured and predicted phases of these elements, in the same method. Most of those were relaxed by a learned potential and then loosely by DFT, which in a few left the potential's cell as it was.", "The energies of the metals with a U, and of O₂, F₂ and Cl₂, each have a shift that is fitted to measured formation enthalpies.", "The density takes Am's mass number as 243.", "A label such as O1 counts that element's sites, in the structure's order.", "Our list of phases has no other structure of this formula, so none was compared.", "Nearly all the compounds of Am from which the hull is built are copies of like elements' compounds, so a missing competing phase is likelier than usual.", "A partly filled 5f shell has several states in r²SCAN, and a calculation can end in one that is up to 0.1 eV per atom above the lowest, with another gap and another ranking of the magnetic orders. In our tests against measurement, r²SCAN bound trivalent americium too weakly, by about 0.8 eV for each Am atom, and tetravalent by 0.4. So it can make americium divalent where it really isn't.", "The moments on americium are the spins alone, without the orbital moment. In trivalent americium, the usual kind, the orbital moment cancels the spin, so americium may really have no moment.", "Americium has no stable isotope, so this crystal is radioactive.", "r²SCAN+U can choose the wrong magnetic order, or give one to a crystal that really has none."], "caution": "Some of these results are doubtful; see the notes after them.", "structure": {"cell": {"a": 3.89, "b": 12.555, "c": 3.914}, "sites": [["Tl", "1a", 0, 0, 0], ["Ba", "2h", 0.5, 0.2065, 0.4403], ["Cu", "2g", 0, 0.3681, 0.9405], ["Am", "1d", 0.5, 0.5, 0.4409], ["O", "1c", 0.5, 0, 0.3296], ["O", "2g", 0, 0.166, 0.9233], ["O", "2g", 0, 0.3822, 0.4405], ["O", "2h", 0.5, 0.3827, 0.9418]], "relaxed_in": "r²SCAN+U (U = 3 eV on Cu)", "before_relaxation": {"source": "a guess, made by putting other elements into another crystal's structure, with its cell estimated from like compounds, by learned potentials and a fit to DFT's volumes", "space_group": "Pmm2", "cell": {"a": 3.869, "b": 12.694, "c": 3.888}, "sites": [["Tl", "1a", 0, 0, 0], ["Ba", "2h", 0.5, 0.2051, 0.4355], ["Cu", "2g", 0, 0.3641, 0.9317], ["Am", "1d", 0.5, 0.5, 0.4317], ["O", "1c", 0.5, 0, 0.32], ["O", "2g", 0, 0.1665, 0.9238], ["O", "2g", 0, 0.3802, 0.4316], ["O", "2h", 0.5, 0.3808, 0.933]]}}, "values": {"formation_energy_eV_per_atom": -2.034, "energy_above_hull_meV_per_atom": 30, "band_gap_eV": 0.0, "states_at_fermi_level_per_eV_per_atom": 0.11, "unenhanced_sommerfeld_coefficient_mJ_per_K2_per_mol_of_atoms": 0.25, "density_g_per_cm3": 8.35, "volume_Å3_per_atom": 14.7, "magnetic_order": "antiferromagnetic", "kind_of_order_is_decided_in_this_method": true, "net_moment_μB_per_formula_unit": 0.0, "formation_energy_with_spin_orbit_eV_per_atom": -2.043, "band_gap_with_spin_orbit_eV": 0.0, "states_at_fermi_level_with_spin_orbit_per_eV_per_atom": null, "dimensions_of_bonding": 3, "is_polar": true, "nearest_neighbours_Å": {"Cu–O": 1.95, "Tl–O": 2.11, "Am–O": 2.44, "Ba–O": 2.63}, "neighbours": {"Tl": "4 O (2 at 2.11 and 2 at 2.33 Å) [TlO₄, with angles of 95, 113 and 164°]", "Ba": "9 O at 2.63 to 2.96 Å", "Cu": "5 O (2 at 1.95, 2 at 1.97 and 1 at 2.54 Å)", "Am": "8 O (4 at 2.44 and 4 at 2.45 Å) [AmO₈ cube]", "O1": "2 Tl at 2.33 Å (113° apart) and 2 Ba at 2.63 Å", "O2": "1 Tl at 2.11 Å, 1 Cu at 2.54 Å and 4 Ba (2 at 2.76 and 2 at 2.85 Å)", "O3 and O4": "2 Cu at 1.95 to 1.97 Å (169 to 170° apart), 2 Am at 2.44 to 2.45 Å and 2 Ba at 2.94 to 2.96 Å"}, "shortest_distances_of_other_pairs_Å": {"Cu–Am": 3.22, "Cu–Cu": 3.31, "Ba–Cu": 3.42, "Tl–Ba": 3.67, "Ba–Am": 3.68, "Tl–Tl": 3.89, "Ba–Ba": 3.89, "Am–Am": 3.89}, "lowest_mixture_of_other_formulas": [{"formula": "BaAmO3", "space_group": "R-3c", "share_of_atoms": 0.385, "formation_energy_eV_per_atom": -3.169, "structure_is_by_analogy": true}, {"formula": "BaCuO2", "space_group": "Cmcm", "share_of_atoms": 0.231, "formation_energy_eV_per_atom": -1.914, "structure_is_from": "the Materials Project"}, {"formula": "CuO", "space_group": "C2/c", "share_of_atoms": 0.192, "formation_energy_eV_per_atom": -0.813, "structure_is_from": "the Materials Project"}, {"formula": "Tl2BaO4", "space_group": "Pnma", "share_of_atoms": 0.135, "formation_energy_eV_per_atom": -1.528, "structure_is_from": "the Materials Project"}, {"formula": "Tl2O", "space_group": "R-3m", "share_of_atoms": 0.058, "formation_energy_eV_per_atom": -0.713, "structure_is_from": "the Materials Project"}], "energy_above_that_mixture_meV_per_atom": 30}, "notes_on_the_results": {"notes": ["The states at the Fermi level are averaged over about 0.1 eV. Its bands overlap so little that this average may be what gives it most of them, so they and the Sommerfeld coefficient are only rough.", "Through its 4 O, Tl shares edges with 4 Ba, and corners with 2 Tl (Tl–O–Tl 113°), 4 Ba and 2 Cu. Through its 9 O, Ba shares faces with 4 Ba, 4 Cu and 1 Am, edges with 2 Tl, and corners with 2 Tl, 5 Ba and 4 Am. Through its 5 O, Cu shares faces with 4 Ba, edges with 4 Am, and corners with 1 Tl and 4 Cu (Cu–O–Cu 169 to 170°). Through its 8 O, Am shares faces with 2 Ba, edges with 8 Cu and 4 Am, and corners with 8 Ba.", "The formation energy is relative to hcp Tl, bcc Ba, Cu's fitted energy, distorted double hcp Am (antiferromagnetic in r²SCAN, unlike the real metal) and O₂'s fitted energy.", "The relaxed crystal is itself among the listed phases, one built by analogy with a form of TlBa₂NdCu₂O₇.", "Occupations of the d shells' natural orbitals, out of 1 for each spin, with U = 3 eV on Cu: Cu, majority 1.00 × 3, 0.97 × 2 and minority 1.00 × 3, 0.97, 0.49.", "The electrons with a U may settle in several states, and this is the lowest that a search found in this cell.", "Any gap is under 0.05 eV, as the valence and conduction bands touch or nearly do. They are at most 0.04 eV apart. r²SCAN puts the filled 5f levels of americium too high and the empty ones too low, which can close a gap.", "With spin–orbit coupling it has no gap, as the valence and conduction bands overlap by at least 0.11 eV.", "The crystal comes out as a metal with its U, which suits insulators: a U favours moments, and an order of charges or orbitals that would open a gap can be missed.", "No value is given for the states at the Fermi level with spin–orbit coupling, since the states vary too steeply with energy there for an average to describe them."]}, "run_times": {"relaxation_and_ground_state": ["r²SCAN+U single point, 6 runs (spin-polarised): from 2.1 min (26 atoms, 24 k-points, light settings) to 4.8 min (13 atoms, 144 k-points, light settings) on 4 vCPUs (Intel Xeon), summing to 19 min.", "r²SCAN+U single point, 17 runs (spin-polarised): from 20 s (26 atoms, 72 k-points, light settings) to 2.1 min (26 atoms, 243 k-points) on 16 vCPUs, summing to 20 min.", "r²SCAN+U search for the lowest filling of the orbitals, 2 runs (spin-polarised, light settings): 1.9 min (13 atoms, 18 k-points) and 2.0 min (26 atoms, 9 k-points) on 4 vCPUs (Intel Xeon).", "r²SCAN+U relaxation, 2 runs (spin-polarised): 6.0 min (13 atoms, 196 k-points, 9 steps) and 16 min (26 atoms, 100 k-points, 8 steps) on 16 vCPUs (Intel Xeon).", "r²SCAN+U single point with band energies, 2 runs (26 atoms, 243 k-points, spin-polarised): 6.9 min (bands at 13 k-points) and 10 min (bands at 186 k-points) on 16 vCPUs (Intel Xeon).", "r²SCAN+U single point with density of states (26 atoms, 64 k-points, 512-point k-mesh for the density of states, spin-polarised): 5.9 min on 16 vCPUs (Intel Xeon).", "r²SCAN+U+SOC single point with density of states (26 atoms, 64 k-points, 512-point k-mesh for the density of states): 52 min on 16 vCPUs (Intel Xeon).", "r²SCAN+U+SOC single point with band energies (26 atoms, 64 k-points, bands at 9 k-points): 20 min on 16 vCPUs (Intel Xeon).", "Together these used 38 vCPU-hours."]}}